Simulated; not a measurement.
{"formula": "RbVF3", "space_group": "Pm-3m", "property": "dielectric response", "method": {"name": "r²SCAN+U (U = 1 eV on V) finite displacements for the vibrations and the Born charges, by forces and Berry phases, and HSE06 perturbation theory for the electronic permittivity, at 0 K, in its magnetic order", "program": "dft", "known_error": "In our tests of this method on magnetic insulators in which HSE06 gave a value, most of them with a U, the electronic permittivity was typically 5% from the measured one (12 crystals, whose mean errors reached 10%), and the static one typically 7% (15, many measured at room temperature, whose mean errors reached 21%)."}, "notes": ["Perturbation theory here doesn't take r²SCAN with spin, so the electronic permittivity is HSE06's, on the same structure.", "The indices and the reflectance, at normal incidence, hold well below the gap and above the vibrations, and the polarisability is by Clausius and Mossotti's relation.", "Tensors have x along a and y in the plane of a and b, and a Born tensor is that of the atom at its site's listed position, with a row for each direction of the field.", "The listed frequencies are harmonic, at Γ and transverse, with each degenerate set given once. Stability away from Γ wasn't calculated.", "The remaining notes are on the crystal's structure and ground state.", "In our tests on five chlorides and bromides, the gap in r²SCAN with a U was up to 1.5 eV too narrow. We have tested no fluoride, whose gap may be several eV too narrow.", "r²SCAN+U can choose the wrong magnetic order, or give one to a crystal that really has none."], "structure": {"cell": {"a": 4.188}, "sites": [["Rb", "1a", 0, 0, 0], ["V", "1b", 0.5, 0.5, 0.5], ["F", "3c", 0, 0.5, 0.5]], "relaxed_in": "r²SCAN+U (U = 1 eV on V)", "starting_structure": "a measured one from the Crystallography Open Database"}, "values": {"static_permittivity": 5.53, "electronic_permittivity": 2.35, "ionic_permittivity": 3.19, "refractive_index": 1.53, "principal_refractive_indices": [1.532, 1.532, 1.532], "birefringence": 0.0, "reflectance_below_the_gap": 0.044, "electronic_polarisability_Å3_per_formula_unit": 5.43, "static_permittivity_tensor": [[5.53, 0, 0], [0, 5.53, 0], [0, 0, 5.53]], "electronic_permittivity_tensor": [[2.35, 0, 0], [0, 2.35, 0], [0, 0, 2.35]], "born_charges_e": [{"site": "Rb", "mean": 1.27}, {"site": "V", "mean": 2.16}, {"site": "F", "mean": -1.14, "tensor": [[-1.83, 0, 0], [0, -0.8, 0], [0, 0, -0.8]]}], "infrared_active_frequencies_cm-1": [116, 236, 436], "permittivity_that_each_adds": [1.53, 0.73, 0.93], "other_optical_frequencies_cm-1": [192], "highest_polar_longitudinal_frequency_cm-1": 524}, "ground_state": {"method": "r²SCAN+U", "program": "dft", "energy_above_hull_meV_per_atom": 0, "magnetic_order": "antiferromagnetic"}, "notes_on_the_results": {"notes": ["Of the 3.19 that the ions add to the mean permittivity, 1.53 comes from the vibration at 116 cm⁻¹ (kinetic energy 56% Rb, 23% V and 21% F), 0.93 from that at 436 cm⁻¹ (73% F and 27% V) and 0.73 from that at 236 cm⁻¹ (76% F and 24% V). The polar vibrations' mean frequency, weighted by what each adds and taken over inverse squares, is 156 cm⁻¹.", "The lowest optical vibration's kinetic energy is 56% Rb, 23% V and 21% F, and the highest one's 73% F and 27% V.", "The structure's symmetry forbids piezoelectricity.", "For comparison, the crystal was relaxed again and calculated wholly in PBEsol, with a U of 2.4 eV on V. Its volume there is 1.2% smaller. Its gap on the k-mesh is then 2.89 eV. That gives a mean electronic permittivity of 2.58 and a static one of 6.22, with the lowest vibration at 109 cm⁻¹. That relaxation, and any run in PBEsol with phonons or Berry phases, count in this record's times, but not in its values."]}, "run_times": {"this_property": ["r²SCAN+U finite-difference Γ-point phonons with their ground state (10 atoms, 4×4×4 k-mesh, spin-polarised): 28 s on 16 vCPUs (Intel Xeon).", "r²SCAN+U single point with Berry-phase polarisation, 5 runs (10 atoms, 4×4×4 k-mesh, spin-polarised): 11 to 22 s each on 4 vCPUs (Intel Xeon), summing to 86 s.", "HSE06 single point (10 atoms, 16 k-points, spin-polarised): 13 s on 16 vCPUs (Intel Xeon).", "HSE06 DFPT permittivity and Born charges with their ground state (10 atoms, 16 k-points, further k-points of its own for the field's response, spin-polarised): 58 s on 16 vCPUs (Intel Xeon).", "PBEsol+U single point, 2 runs (10 atoms, spin-polarised): 8 s (4×4×4 k-mesh) and 11 s (7×7×7 k-mesh) on 4 vCPUs (Intel Xeon).", "PBEsol+U relaxation (10 atoms, 4×4×4 k-mesh, spin-polarised, 4 steps): 12 s on 4 vCPUs (Intel Xeon).", "PBEsol+U single point with band energies, 3 runs (10 atoms, 7×7×7 k-mesh, spin-polarised): from 11 s (bands at 12 k-points) to 15 s (bands at 33 k-points) on 4 vCPUs (Intel Xeon), summing to 40 s.", "PBEsol+U DFPT Γ-point phonons, permittivity and Born charges with their ground state (10 atoms, 4×4×4 k-mesh, further k-points of its own for the field's response, spin-polarised): 91 s on 4 vCPUs (Intel Xeon).", "Together these used 43 vCPU-minutes."]}}